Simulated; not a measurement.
{"formula": "Ba2CaCuCr2F14", "space_group": "C2/c", "property": "lattice thermal conductivity", "of": {"temperature_K": 600}, "method": {"name": "the phonons' Boltzmann equation with three-phonon, four-phonon and isotope scattering but none by spins, and wave-like tunnelling between branches, on forces from r²SCAN+U", "program": "The DFT code, phono3py 4.13 and FourPhonon 1.3, with our own scripts for the force constants", "known_error": "In our tests near 300 K, some in PBEsol, crystals that were too anharmonic for this method or had imaginary modes came out at 0.3 to 4 times the measured value."}, "notes": ["The forces are those of the ferrimagnetic state that was calculated, at 0 K. Heat that the spins carry is left out, and so is their scattering of phonons. That scattering would lower the lattice's part, above all where the spins are disordered. In our test at 300 K, MnF₂, MnO and MnTe, and NiO and Fe₂O₃ with a U, came out at 0.7 to 1.4 times their measured conductivities, but Cr₂O₃ at 3.4 times.", "Wavevectors q are in the reciprocal axes of the conventional cell.", "The remaining notes are on the crystal's structure and ground state.", "r²SCAN+U can choose the wrong magnetic order, or give one to a crystal that really has none."], "caution": "Some of these results are doubtful; see the notes after them.", "structure": {"cell": {"a": 13.793, "b": 5.328, "c": 14.72, "beta": 91.5}, "sites": [["Ba", "8f", 0.1898, 0.4345, 0.1207], ["Ca", "4e", 0, 0.9203, 0.25], ["Cu", "4a", 0, 0, 0], ["Cr", "8f", 0.121, 0.4784, 0.3757], ["F", "8f", 0.0088, 0.4303, 0.6555], ["F", "8f", 0.0541, 0.0619, 0.1155], ["F", "8f", 0.0855, 0.2912, 0.4815], ["F", "8f", 0.1224, 0.2016, 0.2932], ["F", "8f", 0.134, 0.2335, 0.9535], ["F", "8f", 0.1596, 0.3054, 0.778], ["F", "8f", 0.2475, 0.0842, 0.5938]], "relaxed_in": "r²SCAN+U (U = 1 eV on Cr)", "starting_structure": "a measured one from the Crystallography Open Database"}, "values": {"conductivity_W_per_m_K": null}, "ground_state": {"method": "r²SCAN+U", "program": "dft", "energy_above_hull_meV_per_atom": 0, "magnetic_order": "ferrimagnetic", "kind_of_order_is_decided_in_this_method": false}, "notes_on_the_results": {"notes": ["The conductivity isn't settled, since at 600 K the calculated widths of its phonons are on average 8.8% of their frequencies, and we trust this perturbation theory only up to 8%. The fitted force constants give no imaginary phonon.", "The solution itself came to 0.92 W/(m K), as a mean over directions. That and the figures below may be far off, and count as no values. In our tests, crystals that were too anharmonic mostly came out at 0.4 to 0.9 times their measured conductivities, but CuI at 4 times. The force constants were fitted to the forces in 70 randomly displaced supercells, with Born charges found by perturbation theory with PBEsol+U, on the crystal as relaxed in that, with a U of 2.8 eV on Cr and 7 eV on Cu.", "By direction, the solution came to 0.79 W/(m K) along a, 1.05 along b and 0.92 along c.", "The heat capacity is 2.93 MJ/(m³ K). In displacements as large as classical thermal motion's, the cubic forces are 27% of the harmonic ones. The strongest bonds set that figure, which says little of a loosely held atom. Over all the modes, most of which carry little heat, the phonons' widths are on average 8.8% of their frequencies. Four-phonon collisions make 21% of the scattering of those that carry the heat.", "Half of the heat is carried by phonons below 42 cm⁻¹, and nine tenths below 247, in a spectrum that reaches 614 and whose widest gap runs from 374 to 412. Half is carried by free paths of over 5.5 nm, in modes that hold 0.47% of the heat capacity. Half is carried by phonons that are faster than 2.1 km/s, and half by those that live longer than 2.3 ps. These medians follow whichever modes still carry the heat, so more scattering can raise them.", "By frequency, in steps of 100 cm⁻¹ from zero, the shares of the heat are 82, 7, 3, 2, 1 and 5%. By branch, counted from the lowest at each wavevector, the first 6 carry 26, 25, 11, 5, 6 and 1%, and the other 114 together 25%.", "These are the 8 modes with the largest shares of the heat on this mesh of 126 wavevectors, each with its number of equivalent wavevectors, its frequency, speed and lifetime, and their joint share: branch 3 at q = (0, 1/7, 0), ×2, 42 cm⁻¹, 4.4 km/s, 3.1 ps, 4.1%; branch 1 at q = (0, 0, 1/3), ×2, 18 cm⁻¹, 2.3 km/s, 13 ps, 3.9%; branch 1 at q = (1/3, 0, 0), ×2, 18 cm⁻¹, 2.3 km/s, 12 ps, 3.8%; branch 2 at q = (0, 1/7, 1/3), ×4, 32 cm⁻¹, 2.6 km/s, 4.6 ps, 3.3%; branch 1 at q = (0, 1/7, 0), ×2, 23 cm⁻¹, 2.5 km/s, 7.5 ps, 3.1%; branch 2 at q = (0, 0, 1/3), ×2, 19 cm⁻¹, 2.5 km/s, 8.0 ps, 2.8%; branch 1 at q = (1/3, 1/7, 0), ×4, 28 cm⁻¹, 2.1 km/s, 6.0 ps, 2.8%; branch 2 at q = (1/3, 1/7, 0), ×4, 29 cm⁻¹, 2.3 km/s, 4.8 ps, 2.8%. The modes nearest Γ also stand for the longer waves that the mesh misses, so their shares, and those of the lowest frequencies, depend on the mesh. The four-phonon rates are sampled at random, so the lifetime and share of a mode that is scattered mostly that way can be far off.", "It would be 12% higher without four-phonon scattering, the same with one isotope of each element, and the same by relaxation times, which treat every collision as resisting the flow. Tunnelling between modes gives 60% of it, or 0.55 W/(m K), which is left out of the shares of the heat above. Our own correction for the longest sound waves, which phono3py's mesh samples poorly, gives 8% of the conductivity. In grains of 100 nm, whose walls scatter every phonon, it is 0.89 W/(m K), or 97% as much. That includes 0.55 W/(m K) of tunnelling, which was calculated again with the walls' scattering added to the modes' widths. Of the heat in those grains, tunnelling aside, half is carried below 44 cm⁻¹ and nine tenths below 268, and the lowest three branches carry 59%. With tunnelling, the conductivity within such a grain is 0.76 W/(m K) along a, 1.02 along b and 0.89 along c. Tunnelling isn't calculated again for the mean values without four-phonon scattering and with one isotope of each element, but is held at 0.55 W/(m K).", "By the fitted force constants, the lowest optical mode at Γ is 44 cm⁻¹, moving the atoms mostly along a, with 40% of its kinetic energy on F, 35% on Ba and 16% on Cu; and the lowest mode of the waves that double the cell, at q = (0, 0, 1/2), is 26 cm⁻¹, moving the atoms mostly along a, with 37% of its kinetic energy on Ba, 36% on F and 13% on Cr. Under 40 cm⁻¹ the fit can be off by tens of cm⁻¹, and can hide a weak instability. A mode can be low because its atoms are heavy, so these shares needn't show which atom is held most loosely.", "At 600 K its phonons are strongly damped. Heat then also shifts their frequencies, which is left out, and can change the value by a third or more.", "A separate calculation of its harmonic spectrum, by frozen waves, found no imaginary mode at its own wavevectors.", "The remaining notes are on the crystal's structure and ground state.", "The magnetic order is undecided, since the lowest states are too close to rank with confidence.", "The crystal has moments on Cu, which has no U, and in our tests on such compounds the gap in r²SCAN+U was typically a third of HSE06's."]}, "run_times": {"this_property": ["Drawing of randomly displaced supercells: 4 s on 4 vCPUs (AMD EPYC).", "r²SCAN+U single point, 74 runs (spin-polarised): from 35 s (200 atoms, 2 k-points) to 13 min (200 atoms, 12 k-points) on 16 vCPUs, summing to 3.3 h.", "PBEsol+U single point, 3 runs (40 atoms, spin-polarised): from 15 s (24 k-points) to 39 s (80 k-points) on 16 vCPUs (AMD EPYC), summing to 77 s.", "PBEsol+U search for the lowest filling of the orbitals (40 atoms, 9 k-points, spin-polarised, light settings): 90 s on 4 vCPUs (AMD EPYC).", "PBEsol+U relaxation (40 atoms, 24 k-points, spin-polarised, 5 steps): 39 s on 16 vCPUs (AMD EPYC).", "PBEsol+U single point with band energies, 2 runs (40 atoms, 80 k-points, spin-polarised): 59 s (bands at 45 k-points) and 82 s (bands at 53 k-points) on 16 vCPUs (AMD EPYC).", "PBEsol+U DFPT permittivity and Born charges with their ground state (40 atoms, 30 k-points, further k-points of its own for the field's response, spin-polarised): 3.9 min on 16 vCPUs (Intel Xeon).", "phono3py and FourPhonon, phonon Boltzmann transport with three-phonon scattering and randomly sampled four-phonon processes, after a fit of force constants to given forces (40 atoms, 126 three-phonon q-points): 13 min on 16 vCPUs (AMD EPYC).", "Together these used 59 vCPU-hours."]}}